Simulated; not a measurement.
{"formula": "Sc2ZnAl3", "space_group": "Fmmm", "property": "plasma frequency and Fermi velocity", "method": {"name": "r²SCAN", "program": "The DFT code and BoltzTraP2 26.3.1", "known_error": "In our tests on 28 metals, its plasma frequencies missed the measured ones by 13% in the median and were mostly too high, most of all in the magnets Fe and FeSn, at 1.7 and 2.6 times the measured."}, "notes": ["BoltzTraP2 interpolated the bands from 3030 irreducible k-points. The sums over the Fermi surface are at 300 K, without spin–orbit coupling. The plasma frequency is Drude's, unscreened. All electrons are taken to have one mean free path λ, which isn't calculated. Correlations that make electrons heavier are left out."], "structure": {"cell": {"a": 6.415, "b": 8.808, "c": 15.257}, "sites": [["Sc", "8f", 0.25, 0.25, 0.25], ["Sc", "8g", 0.2497, 0, 0], ["Zn", "8i", 0, 0, 0.3331], ["Al", "8i", 0, 0, 0.1689], ["Al", "16m", 0, 0.2467, 0.4154]], "relaxed_in": "r²SCAN", "starting_structure": "a calculated one from the Alexandria database"}, "values": {"plasma_frequency_eV": 4.11, "rms_fermi_velocity_1e5_m_per_s": 5.23, "resistivity_times_mean_free_path_1e-16_ohm_m2": 16.5, "lowest_plasma_frequency_eV": 4.0, "highest_plasma_frequency_eV": 4.28, "resistivity_times_mean_free_path_along_best_axis_1e-16_ohm_m2": 15.7, "resistivity_times_mean_free_path_along_worst_axis_1e-16_ohm_m2": 17.3}, "ground_state": {"method": "r²SCAN", "program": "dft", "energy_above_hull_meV_per_atom": 16, "magnetic_order": "none"}, "notes_on_the_results": {"notes": ["The plasma frequency is 4.28 eV along a, 4.04 along c and 4.00 along b, with a root mean square of 4.11. On their own k-mesh, these sums have 0.42 states per eV and atom at the Fermi level.", "The resistivity times λ is 15.7 × 10⁻¹⁶ Ω m² along a, 16.7 along b and 17.3 along c, with a harmonic mean of 16.5.", "The remaining notes are on the crystal's structure and ground state.", "Another structure of this formula, one built by analogy with a form of Zr₂ZnAl₃, in space group R-3m, lies 14 meV per atom below the crystal."]}, "run_times": {"this_property": ["r²SCAN single point with band energies, 10 runs (12 atoms, 245 k-points): from 7 s (bands at 70 k-points) to 51 s (bands at 1,515 k-points) on 16 vCPUs, summing to 3.6 min.", "BoltzTraP2, band interpolation and Boltzmann transport, 5 runs (12 atoms): from 4 s (6 bands, 70 irreducible k-points) to 65 s (7 bands, 3,030 irreducible k-points) on 4 vCPUs, summing to 92 s.", "Together these used 65 vCPU-minutes."]}}